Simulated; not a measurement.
{"formula": "LiSeF5", "space_group": "Cc", "property": "point defect", "of": {"defect": "Zn on Li's site"}, "method": {"name": "r²SCAN supercell at one k-point, searched from several starting structures in PBEsol, corrected for its size, and set against HSE06's band edges", "program": "VASP 6.6.1, with our DFT code for the band edges and the permittivity, and pydefect 0.10.1 for the correction"}, "notes": ["Charges from +1 to −1 were calculated, in a supercell of 70 atoms whose images lie 9.8 Å apart. There, at one mean-value k-point, away from Γ, VASP relaxed eleven defect structures with PBEsol, and then, with r²SCAN, the best at each charge that the defect held. A relaxation stops, often at its first step in the second functional, once it is predicted to gain under 4 meV more in the first or 8 meV in the second, and that gain is counted. One that runs out of steps may have up to 50 meV left. The size correction (after Kumagai and Oba) uses a static permittivity of 3.4 to 6.6 by axis.", "Only the nearest neighbours are listed, so longer bonds may be left out.", "The remaining notes are on the crystal's structure and ground state.", "The gap of a halide in r²SCAN is typically 25 to 35% too narrow, by our tests."], "caution": "Some of these results are doubtful; see the notes after them.", "values": {"stable_charges": null, "transition_levels": null, "formation_energy_with_fermi_level_at_valence_band_top_eV": null, "formation_energy_with_fermi_level_in_mid_gap_eV": null}, "structure": {"cell": {"a": 8.837, "b": 6.774, "c": 7.077, "beta": 112.14}, "sites": [["Li", "4a", 0, 0.156, 0], ["Se", "4a", 0.224, 0.2759, 0.724], ["F", "4a", 0.0928, 0.3332, 0.8723], ["F", "4a", 0.1459, 0.0149, 0.6926], ["F", "4a", 0.3274, 0.4807, 0.3039], ["F", "4a", 0.3883, 0.2027, 0.6329], ["F", "4a", 0.3586, 0.1935, 0.9544]], "relaxed_in": "r²SCAN", "starting_structure": "a calculated one from the Alexandria database"}, "ground_state": {"method": "r²SCAN", "program": "our DFT code", "energy_above_hull_meV_per_atom": 14, "magnetic_order": "none"}, "notes_on_the_results": {"notes": ["The band edges are HSE06's, by our DFT code, 7.2 eV apart. Aligned by the mean electrostatic potential, HSE06's valence-band top lies 0.70 eV below r²SCAN's, and its conduction-band bottom 0.48 eV above r²SCAN's, whose gap is 5.97 eV with the supercell's settings. Unless it is said below, a deep level stays put while those edges move, so its depth changes by that edge's shift.", "The defect's levels aren't settled, since at a charge of −1 the whole cell rearranged. Started from the same rearrangement, the perfect supercell gains nothing that matters in PBEsol, so the rearrangement is the defect's own, and reaches too far for this cell.", "The study goes on without counting those runs of the defect, so none of the numbers below is settled. That leaves no calculated state at a charge of −1, though one there may be stable. It may lie far lower, so any formation energy below may be far too high, and any charge beyond those that were calculated is a guess. As the Fermi level rises through the gap, the defect's charge goes from +1 to 0. (+1/0) lies 4.24 eV above the valence-band top and 2.92 eV below the conduction-band bottom. A missing state could only deepen the donor level.", "At a charge of +1, it has 5 F at 1.92 to 2.26 Å, where Li had 4 F at 1.87 Å, and lies 0.3 Å off the site. At a charge of 0, with one unpaired electron and 64% of the atoms' spin on one Se, it has 5 F at 1.97 to 2.01 Å, where Li had 4 F at 1.87 Å, and lies 0.5 Å off the site, and one F atom has moved 1.1 Å away from the defect's site.", "Formation energy, not settled: 1.58 eV with the Fermi level in mid-gap (−2.00 eV at the valence-band top and 2.24 eV at the conduction-band bottom), under the conditions of growth that favour the defect most, with chemical potentials, counted from the elements at 0 K, of −3.27 eV for Zn and −4.09 eV for Li, in equilibrium with elemental Se, solid LiF from the Materials Project, solid SeF₄ from the Materials Project and solid ZnF₂ from the Materials Project. Where the energy is below zero, the defect would form until it had moved the Fermi level. These energies put the crystal 14 meV per atom above its competing phases of other formulas, which is within the functional's error, so it is taken as level with them, which narrows the chemical potentials' range or fixes them.", "At a charge of 0 the defect can capture a hole from the valence-band top, which frees 4.24 eV. Its luminescence isn't settled, since its levels aren't, so these numbers are only for information. The atoms then move, by 10.2 amu^½ Å in mass-weighted distance, and give 2.62 eV to phonons, so the emission peaks at 1.62 eV. Of that relaxation, 0.39 eV is the correction for the cell's size, mostly for the ions' polarisation beyond it. The motion and its forces are only those within the cell. By the forces that set off that motion, the phonons' mean energy is 36 meV, and so the Huang–Rhys factor is 74. That makes the band 0.72 eV wide at half its height in the cold, and 0.93 eV at 300 K. The two states' parabolas cross 0.25 eV up, which is the classical barrier to capture without light. Any error in HSE06's gap passes into these energies.", "At a charge of 0 and −1 at least one starting structure didn't settle, or rearranged the whole cell, and is left out.", "These further numbers aren't settled. A state at a charge of −1 isn't counted, since the whole cell rearranged. If it is counted, then by r²SCAN's own states, at +1, 0 and −1, (+1/−1) lies 3.19 eV below the conduction-band bottom.", "The remaining notes are on the crystal's structure and ground state.", "The crystal's relaxation moved far from the starting structure."], "on_the_method": {"known_error": "Twenty donors' levels were 0.15 eV from measured ones on average, but the seven deeper than 0.1 eV were 0.4 off and the worst 1.4; formation energies were 0.5 eV off for Schottky and Frenkel pairs, nearly all in halides, and a like calculation of neutral oxygen vacancies was 0.8 eV off."}}, "run_times": {"this_property": ["Our DFT code, r²SCAN single point (14 atoms, 48 k-points): 17 s on 4 vCPUs (Intel Xeon).", "Our DFT code, HSE06 single point with band energies (14 atoms, 30 k-points, bands at 4 k-points): 98 s on 16 vCPUs (Intel Xeon).", "Our DFT code, r²SCAN single point with band energies (14 atoms, 128 k-points, bands at 4 k-points): 28 s on 4 vCPUs (Intel Xeon).", "Our DFT code, r²SCAN DFPT Γ-point phonons, permittivity and Born charges with their ground state (14 atoms, 48 k-points, further k-points of its own for the field's response): 36 s on 16 vCPUs (Intel Xeon).", "pydefect, finite-size charge corrections, 12 runs: 2 to 3 s each on 4 vCPUs (AMD EPYC), summing to 29 s.", "Its runs, timed or not, include those on the perfect crystal, and any on an element, but not those behind its hull of competing phases."]}}